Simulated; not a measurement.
{"formula": "Ba2CuAuO4", "space_group": "P4/mmm", "property": "phonon spectrum", "method": {"name": "harmonic phonons by finite displacements in r²SCAN", "program": "The DFT code for the forces and phonopy 4.13 for the interpolation, with our own scripts for the force constants and sums", "known_error": "In our tests on crystals that r²SCAN makes magnetic metals, the highest optical frequency at Γ, without any longitudinal shift, was typically 4% from the measured one and at worst 19% (12 crystals), but it gave a stable ferromagnet (hcp Co) a large imaginary mode in two programs."}, "notes": ["The force constants are from frozen waves at 6 distinct wavevectors, on a superlattice that is at least 7 Å across. The softest waves were calculated again with more k-points.", "The electrons are smeared by 0.15 eV, which weakens any anomaly that comes from the Fermi surface.", "On a superlattice under 10 Å across the displacements may be off by 5% or more, since it has few of the long waves on which they rest.", "The sums over the modes are given whether or not the crystal survives to each temperature, and leave out anharmonicity, thermal expansion, the electrons' part and the spins' part.", "The k-points can move a metal's low modes far: in our tests a denser mesh raised one by half in one metal, and made a large imaginary one real in another.", "The spectrum is that of this magnetic state, and weak moments that the real metal lacks could hide an instability.", "An instability that the Fermi surface causes between the calculated wavevectors could be missed, as could a weak one to a uniform strain.", "The Debye temperature is that of a Debye spectrum with the same mean frequency, and can lie far from the usual one, which rests on the sound waves.", "The dispersion's lines are in the reciprocal axes of the conventional cell, and run from Γ up to the wave that doubles the primitive cell. A point with * is interpolated, which is least sure for the lowest branches, and can make a real mode imaginary. On a superlattice under 10 Å across, a low mode with * can be off by half or more, as one was in our test of HfVGe.", "The values leave out spin–orbit coupling.", "The remaining notes are on the crystal's structure and ground state.", "r²SCAN binds monovalent Cu in oxides too weakly against divalent Cu and the metal, by about 0.1 eV for each Cu atom in our test against measurement. So it makes Cu₂O unstable against CuO and Cu, though the real one is stable.", "Without a U, r²SCAN can turn an insulating oxide or halide with moments into a metal.", "r²SCAN can give a metal moments that are too large, or that the real one lacks, and can choose the wrong order."], "caution": "Some of these results are doubtful; see the notes after them.", "structure": {"cell": {"a": 3.826, "c": 9.207}, "sites": [["Ba", "2g", 0, 0, 0.2177], ["Cu", "1c", 0.5, 0.5, 0], ["Au", "1d", 0.5, 0.5, 0.5], ["O", "2f", 0, 0.5, 0], ["O", "2h", 0.5, 0.5, 0.2865]], "relaxed_in": "r²SCAN", "starting_structure": "a calculated one, made by putting other elements into a structure from the Materials Project or the Crystallography Open Database and relaxing it with the learned potential PET-OMat"}, "values": {"has_imaginary_modes": false, "highest_frequency_cm-1": 585, "optical_frequencies_at_gamma_cm-1": [72, 72, 75, 75, 80, 125, 137, 141, 141, 171, 202, 202, 255, 255, 270, 270, 300, 545, 548, 548, 585], "frequencies_at_zone_boundary_cm-1": {"Z": [24, 24, 47, 47, 51, 63, 90, 90, 128, 135, 141, 141, 170, 202, 202, 255, 255, 268, 268, 271, 547, 547, 553, 581], "R": [55, 61, 67, 88, 89, 89, 101, 105, 145, 158, 187, 208, 213, 220, 242, 266, 267, 267, 319, 336, 485, 494, 503, 571], "X": [56, 61, 64, 83, 88, 89, 106, 109, 134, 169, 186, 192, 209, 223, 264, 267, 267, 268, 313, 336, 466, 504, 513, 567], "M": [58, 58, 68, 89, 106, 108, 125, 125, 126, 126, 175, 201, 201, 220, 220, 264, 264, 302, 302, 400, 426, 462, 531, 571], "A": [58, 58, 64, 93, 105, 106, 124, 124, 126, 126, 167, 206, 206, 214, 214, 265, 265, 302, 302, 403, 446, 463, 504, 581]}, "dispersion_cm-1": {"(ζ, 0, 0)": {"ζ = 0": [0, 0, 0, 72, 72, 75, 75, 80, 125, 137, 141, 141, 171, 202, 202, 255, 255, 270, 270, 300, 545, 548, 548, 585], "ζ = 1/8*": [22, 29, 45, 66, 75, 77, 82, 96, 120, 139, 148, 162, 164, 203, 218, 256, 259, 269, 277, 297, 531, 542, 547, 582], "ζ = 1/4*": [45, 49, 61, 66, 82, 82, 102, 110, 118, 148, 164, 165, 205, 205, 237, 260, 263, 269, 297, 302, 505, 527, 535, 576], "ζ = 3/8*": [55, 58, 64, 76, 86, 87, 107, 111, 128, 162, 176, 183, 208, 233, 248, 264, 265, 268, 306, 326, 478, 511, 520, 569], "ζ = 1/2": [56, 61, 64, 83, 88, 89, 106, 109, 134, 169, 186, 192, 209, 223, 264, 267, 267, 268, 313, 336, 466, 504, 513, 567]}, "(ζ, ζ, 0)": {"ζ = 0": [0, 0, 0, 72, 72, 75, 75, 80, 125, 137, 141, 141, 171, 202, 202, 255, 255, 270, 270, 300, 545, 548, 548, 585], "ζ = 1/8*": [33, 41, 54, 63, 82, 84, 88, 100, 116, 143, 162, 164, 170, 206, 226, 250, 262, 270, 291, 294, 521, 535, 545, 580], "ζ = 1/4*": [55, 57, 62, 76, 101, 106, 109, 109, 113, 159, 172, 187, 210, 228, 238, 242, 273, 274, 281, 338, 479, 504, 532, 572], "ζ = 3/8*": [58, 60, 64, 87, 107, 117, 120, 121, 123, 139, 169, 192, 207, 231, 239, 269, 273, 281, 282, 383, 442, 475, 529, 570], "ζ = 1/2": [58, 58, 68, 89, 106, 108, 125, 125, 126, 126, 175, 201, 201, 220, 220, 264, 264, 302, 302, 400, 426, 462, 531, 571]}, "(0, 0, ζ)": {"ζ = 0": [0, 0, 0, 72, 72, 75, 75, 80, 125, 137, 141, 141, 171, 202, 202, 255, 255, 270, 270, 300, 545, 548, 548, 585], "ζ = 1/8*": [7, 7, 17, 66, 66, 78, 80, 80, 126, 137, 141, 141, 171, 202, 202, 255, 255, 269, 269, 296, 546, 548, 548, 584], "ζ = 1/4*": [15, 15, 32, 58, 58, 73, 86, 86, 127, 136, 141, 141, 170, 202, 202, 255, 255, 269, 269, 286, 548, 548, 549, 583], "ζ = 3/8*": [21, 21, 45, 50, 50, 67, 89, 89, 128, 135, 141, 141, 170, 202, 202, 255, 255, 268, 268, 275, 547, 547, 551, 581], "ζ = 1/2": [24, 24, 47, 47, 51, 63, 90, 90, 128, 135, 141, 141, 170, 202, 202, 255, 255, 268, 268, 271, 547, 547, 553, 581]}}, "density_of_states": {"bin_width_cm-1": 40, "percent_of_modes": [1, 15, 18, 8, 9, 12, 12, 6, 2, 1, 0, 2, 6, 4, 4]}, "mean_frequency_cm-1": 227, "mean_frequency_by_element_cm-1": {"Ba": 108, "Cu": 214, "Au": 89, "O": 325}, "debye_temperature_of_the_mean_frequency_K": 436, "widest_gap_cm-1": 23, "branch_groups": [{"branches": 20, "range_cm-1": [0, 403], "kinetic_energy_percent": {"O": 41, "Ba": 30, "Au": 14, "Cu": 14}}, {"branches": 3, "range_cm-1": [426, 553], "kinetic_energy_percent": {"O": 94}}, {"branches": 1, "range_cm-1": [567, 585], "kinetic_energy_percent": {"O": 87, "Au": 12}}], "zero_point_energy_meV_per_atom": 42.3, "vibrational_free_energy_meV_per_atom": {"50 K": 42, "100 K": 38, "200 K": 21, "298 K": -6, "600 K": -129, "1000 K": -350}, "vibrational_entropy_J_per_K_mol_atoms": {"50 K": 3.7, "100 K": 10.6, "200 K": 22.0, "298 K": 30.3, "600 K": 46.5, "1000 K": 59.0}, "isochoric_heat_capacity_J_per_K_mol_atoms": {"50 K": 6.7, "100 K": 13.2, "200 K": 19.5, "298 K": 22.0, "600 K": 24.1, "1000 K": 24.6}, "isochoric_specific_heat_at_298_K_J_per_g_K": 0.293, "mean_on_site_force_constant_N_per_m": {"Ba": 104, "Cu": 205, "Au": 228, "O": 119}, "rms_displacement_along_one_axis_at_298_K_Å": {"Ba": 0.082, "Cu": 0.076, "Au": 0.101, "O": 0.105}, "rms_displacement_along_one_axis_at_0_K_Å": {"Ba": 0.036, "Cu": 0.039, "Au": 0.037, "O": 0.064}, "rms_displacement_by_axis_at_298_K_Å": {"Ba": {"c": 0.088, "perpendicular to c": 0.079}, "Cu": {"c": 0.098, "perpendicular to c": 0.062}, "Au": {"c": 0.096, "perpendicular to c": 0.104}, "O": {"c": 0.113, "perpendicular to c": 0.1}}}, "ground_state": {"method": "r²SCAN", "program": "dft", "energy_above_hull_meV_per_atom": 34, "magnetic_order": "ferromagnetic", "kind_of_order_is_decided_in_this_method": false}, "notes_on_the_results": {"notes": ["The zone's boundary is listed only where a wave doubles the cell. The softest mode there has 68% of its kinetic energy on Ba, 16% on Cu and 16% on O, and moves the atoms mostly perpendicular to c.", "It's calculated as a metal, without LO–TO splitting, so if the real crystal has a gap, the top of each band of modes may be too low.", "The forces are those of its calculated ferromagnetic order at 0 K.", "The remaining notes are on the crystal's structure and ground state.", "The magnetic order is undecided, since the lowest states are too close to rank with confidence."]}, "run_times": {"this_property": ["r²SCAN single point (8 atoms, 800 k-points, spin-polarised): 62 s on 4 vCPUs (AMD EPYC).", "r²SCAN single point, 36 runs (spin-polarised): from 33 s (8 atoms, 800 k-points) to 7.0 min (16 atoms, 1,024 k-points) on 16 vCPUs, summing to 81 min.", "phonopy, phonon spectrum and thermal properties from given force constants (8 atoms): 2 s on 4 vCPUs (AMD EPYC).", "phonopy, phonon density of states from given force constants (8 atoms): 2 s on 4 vCPUs (AMD EPYC).", "phonopy, phonon dispersion from given force constants (8 atoms): 2 s on 4 vCPUs (AMD EPYC).", "Together these used 22 vCPU-hours."]}}